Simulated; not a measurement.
{"formula": "Ag2Se", "space_group": "P4/nmm", "property": "Bader charges", "method": {"name": "r²SCAN+rVV10, with Bader's analysis of the density", "program": "our DFT code", "known_error": "In our tests on over 100 crystals, our DFT code's and VASP's mean charges of an element differed by 0.01 e in the median, and by about 0.3 e at most, in perchlorates, where our DFT code's match a calculation with all the electrons."}, "notes": ["A Bader charge is not an oxidation state: in a salt it's usually smaller, and in an alloy it also counts how the atoms share the space.", "Our own script averages the atoms' charges, and gives any maximum of the density on a bond between two like atoms of a non-metal or metalloid to those atoms.", "The remaining notes are on the crystal's structure and ground state.", "r²SCAN+rVV10 puts Cu's and Ag's filled d levels too high, so such a compound's gap is typically 0.6 to 1.1 eV too narrow, and can close."], "values": {"mean_charges_e": {"Ag": 0.25, "Se": -0.5}, "mean_basin_volumes_Å3": {"Ag": 21.6, "Se": 26.5}}, "structure": {"origin_choice": 2, "cell": {"a": 5.79, "c": 4.157}, "sites": [["Ag", "4d", 0, 0, 0], ["Se", "2c", 0.25, 0.25, 0.3687]], "relaxed_in": "r²SCAN+rVV10", "starting_structure": "a guess, made by putting other elements into another crystal's structure, and relaxing or resizing it with learned potentials"}, "ground_state": {"method": "r²SCAN+rVV10", "program": "our DFT code", "energy_above_hull_meV_per_atom": 50, "magnetic_order": "none"}, "notes_on_the_results": {"notes": ["The remaining notes are on the crystal's structure and ground state.", "The crystal's relaxation began in space group P2_1/m with 6 atoms in the primitive cell, and ended within 0.03 Å of the higher symmetry of space group P4/nmm.", "The crystal lies 50 meV per atom above another structure of this formula, a measured one (COD 2230972) in space group P2_12_12_1."]}, "run_times": {"this_property": ["Our DFT code, r²SCAN+rVV10 single point with Bader charges (6 atoms, 280 k-points): 21 s on 4 vCPUs (AMD EPYC)."]}}